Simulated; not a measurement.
{"formula": "CaMnN3", "space_group": "Cmcm", "property": "optical response and colour of a metal", "method": {"name": "r²SCAN", "program": "dft", "known_error": "In our tests on 21 metals, its reflectance near 633 nm missed the measured one by 4 percentage points in the median, but by 19 to 28 in copper, TiN and AuAl₂, and in an earlier test by 38 in VN."}, "notes": ["The spectrum is that of independent particles, without local fields or spin–orbit coupling. The free electrons' damping isn't calculated, but taken as 0.1 eV. The transitions between bands are smeared by 0.1 eV, and their lifetimes, which would smooth peaks and dips, are left out.", "A reflectance is a flat surface's at normal incidence, and the colour is that of its mirror reflection in daylight. They and ε are means over polarisations. The film is free-standing and has that mean ε, and the sunlight is AM1.5G. The sphere is far smaller than the wavelength, and a value for a range is a mean over photon energy. The dip is the lowest clear local minimum from 390 to 750 nm, and its place is only rough.", "These are the figures of the magnetic order that is given, and can change much with that order. The plasma energy and colour can be far off if the moments are false.", "The lowest plasmon is taken as the first energy at which ε₁ rises through zero with an ε₂ under 2, or under 5 if that zero is sharp. The strongest peak of energy loss can lie far higher.", "The remaining notes are on the crystal's structure and ground state.", "r²SCAN can give a metal moments that are too large, or that the real one lacks, and can choose the wrong order."], "caution": "The crystal's structure or ground state is in some doubt; see the notes after the results.", "values": {"unscreened_plasma_energy_of_free_electrons_eV": 2.3, "least_unscreened_plasma_energy_over_polarisations_eV": 0.96, "polarisation_of_plasmon_and_onset": "along a", "lowest_plasmon_eV": 5.47, "interband_onset_eV": null, "reflectance_percent": {"450 nm": 38, "550 nm": 51, "633 nm": 46, "650 nm": 44}, "permittivity_at_633_nm": {"ε1": 4.7, "ε2": 15}, "dip_in_reflectance": {"wavelength_nm": 700, "reflectance_percent": 42}, "interband_ε2": {"0.5 eV": 26, "0.75 eV": 28, "1 eV": 9.4, "1.25 eV": 16, "1.5 eV": 13, "2 eV": 15, "3 eV": 8.9, "5 eV": 3.7}, "colour_CIELAB": {"L*": 75, "a*": -4, "b*": 10, "C*": 11}, "sunlight_absorbed_by_an_opaque_piece_percent": 54, "daylight_through_a_10_nm_film_percent": 32, "width_of_hyperbolic_range_eV": 0.0, "absorption_of_a_small_sphere_in_water_um2_per_um3": {"400 to 700 nm": 22, "700 to 1350 nm": 7.0}, "mean_interband_ε2_from_800_to_2500_nm": 18}, "structure": {"cell": {"a": 3.996, "b": 11.391, "c": 5.539}, "sites": [["Ca", "4c", 0, 0.3782, 0.25], ["Mn", "4c", 0, 0.0954, 0.25], ["N", "4a", 0, 0, 0], ["N", "8g", 0.1565, 0.6992, 0.25]], "relaxed_in": "r²SCAN", "starting_structure": "a calculated one from the Alexandria database"}, "ground_state": {"method": "r²SCAN", "program": "dft", "energy_above_hull_meV_per_atom": 159, "magnetic_order": "antiferromagnetic"}, "notes_on_the_results": {"notes": ["The free electrons' plasma energy is 2.30 eV (3.3 along a, 1.0 along b and 2.1 along c). The plasmon is given for light polarised along a, where the crystal conducts best. That polarisation's ε₁ first rises through zero at 0.97 eV, but with an ε₂ of 13 that is too damped to count as a plasmon. The lowest zero that is sharp, or has little loss, is the plasmon at 5.47 eV. By axis, the lowest plasmons are: 5.47 eV (a zero at 0.97 eV is too damped) along a, 6.38 eV (a zero at 0.17 eV is too damped) along b and 6.37 eV (a zero at 0.28 eV is too damped) along c.", "Up to 8 eV, the mean ε₂ of the transitions between bands has local peaks of 26 at 0.6 eV, 16 at 2.0 eV and 4.7 at 5.8 eV. For light polarised along a, the ε₂ of the transitions between bands is already over 1 at 0.3 eV, the lowest energy that is looked at, so no onset is given. A clear window, in which it stays under 1 just above the plasmon, is looked for only where the plasmon lies under 5 eV.", "At 633 nm, by axis, ε is −0.01 + 22i along a, 11 + 12i along b and 3.0 + 12i along c. Depending on the polarisation, it reflects 55% along a, 40% along b and 42% along c, a contrast of 16 points by the unrounded values.", "Between 0.5 and 5 eV, a small sphere of it in water absorbs with its most prominent peak at 4.96 eV, where its cross-section for each volume is 70 μm² per μm³ and ε is −1.5 + 3.9i for the polarisation that absorbs most. The sphere's plasmon needs ε₁ near −3.5 and a small ε₂.", "From 1.96 eV to 4.63 eV, ε₁ is negative for one polarisation and positive for another, and that is the widest of several such stretches. But to count as hyperbolic it has to be larger in size than ε₂ in both, and no such range is 0.05 eV wide. Within that stretch it comes nearest at 2.68 eV, where ε is −3.3 + 9.3i along a, 3.1 + 8.5i along b and 0.59 + 5.9i along c.", "The remaining notes are on the crystal's structure and ground state.", "Without a U, r²SCAN may turn an insulating nitride with moments into a metal: in our tests HSE06 opened a gap of over 0.3 eV in 12 of 40 such metals."]}, "run_times": {"this_property": ["r²SCAN single point with independent-particle optics (10 atoms, 756 k-points, 378-point k-mesh for the optics, 102 bands, k·p interpolation between the k-points, spin-polarised): 58 s on 16 vCPUs (AMD EPYC)."]}}